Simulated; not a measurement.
{"formula": "CaB4O7", "space_group": "Pmn2_1", "property": "electric field gradients and quadrupole couplings", "method": {"name": "r²SCAN", "program": "dft", "known_error": "In our tests on 74 crystals, 83 quadrupole couplings of various elements lay typically 10% from the measured ones, and within 25% four times in five, though small ones can be far off."}, "notes": ["The gradients are for atoms at rest. Vzz is the tensor's principal value of largest size. A coupling is the size of eQVzz/h, for the isotope's tabulated quadrupole moment Q (Stone, IAEA, INDC(NDS)-0833, 2021). A site's number counts its element's sites in the structure's order.", "The remaining notes are on the crystal's structure and ground state.", "A real form can lie above another if it is made at high pressure or temperature. DFT can also misrank two forms, as r²SCAN puts rutile above anatase, and hcp Co above bcc.", "The gap in r²SCAN is typically 20 to 30% too narrow, by our tests."], "caution": "The crystal's structure or ground state is in some doubt; see the notes after the results.", "values": {"sites": {"Ca": {"Vzz_1e21_V_per_m2": 1.37, "asymmetry": 0.79, "isotope": "43Ca", "quadrupole_coupling_size_MHz": 1.35, "highest_NQR_line_MHz": 0.27}, "B1": {"Vzz_1e21_V_per_m2": 0.88, "asymmetry": 0.26, "Vzz_axis": "towards a neighbouring O", "isotope": "11B", "quadrupole_coupling_size_MHz": 0.866, "highest_NQR_line_MHz": 0.438}, "B2": {"Vzz_1e21_V_per_m2": -0.93, "asymmetry": 0.77, "Vzz_axis": "at 28° to its shortest bond (to O)", "isotope": "11B", "quadrupole_coupling_size_MHz": 0.909, "highest_NQR_line_MHz": 0.498}, "O1": {"Vzz_1e21_V_per_m2": 10.0, "asymmetry": 0.78, "isotope": "17O", "quadrupole_coupling_size_MHz": 6.21, "highest_NQR_line_MHz": 1.7}, "O2": {"Vzz_1e21_V_per_m2": 9.13, "asymmetry": 0.51, "isotope": "17O", "quadrupole_coupling_size_MHz": 5.65, "highest_NQR_line_MHz": 1.62}, "O3": {"Vzz_1e21_V_per_m2": 9.05, "asymmetry": 0.53, "isotope": "17O", "quadrupole_coupling_size_MHz": 5.6, "highest_NQR_line_MHz": 1.6}, "O4": {"Vzz_1e21_V_per_m2": -11.5, "asymmetry": 0.15, "isotope": "17O", "quadrupole_coupling_size_MHz": 7.14, "highest_NQR_line_MHz": 2.13}}}, "structure": {"cell": {"a": 10.583, "b": 4.367, "c": 4.191}, "sites": [["Ca", "2a", 0, 0.1952, 0], ["B", "4b", 0.1205, 0.673, 0.4934], ["B", "4b", 0.2493, 0.8218, 0.0163], ["O", "2a", 0, 0.7831, 0.6033], ["O", "4b", 0.1336, 0.7229, 0.153], ["O", "4b", 0.1378, 0.3522, 0.5706], ["O", "4b", 0.2251, 0.8629, 0.6572]], "relaxed_in": "r²SCAN", "starting_structure": "a calculated one from the Materials Project"}, "ground_state": {"method": "r²SCAN", "program": "dft", "energy_above_hull_meV_per_atom": 6, "magnetic_order": "none"}, "notes_on_the_results": {"notes": ["By Löwdin's projections, B1's p orbital along the axis of Vzz holds 0.57 electrons, and the two across it 0.60 each on average; B2's p orbital along the axis of Vzz holds 0.63 electrons, and the two across it 0.57 each on average. These counts move charge from anions to cations, so they compare only between sites with like neighbours, and to about 0.03 electron. So small an imbalance says little about the gradient.", "The remaining notes are on the crystal's structure and ground state.", "The crystal lies 6 meV per atom above another structure of this formula, one from the Materials Project in space group P2_1/c."]}, "run_times": {"this_property": ["r²SCAN single point with electric field gradients (24 atoms, 196 k-points): 34 s on 4 vCPUs (AMD EPYC).", "r²SCAN single point (24 atoms, 196 k-points): 17 s on 4 vCPUs (AMD EPYC).", "Together these used 3.4 vCPU-minutes."]}}